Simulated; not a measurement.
{"material": "amorphous Si₆₀C₄₀ at 2.569 g/cm³", "family": "covalent amorphous films", "design": {"base": "Si", "second": "C", "second_percent": 40, "third": null, "third_percent": 0, "fourth": null, "fourth_percent": 0, "packing": 102}, "nominal_atomic_percent": {"C": 40.0, "Si": 60.0}, "method": "One cell of this glass, which learned potentials quenched from the melt and DFT then relaxed. One cell's values scatter about the glass's. Springs hindered gas molecules from forming while it was hot, and where there is Si they also hinder any O from bonding to C or H. The density is an input. So fast a quench leaves far more dangling bonds than a real film has, and the composition may really crystallise or unmix. VASP then calculated the cells in r²SCAN+rVV10 at one k-point, without spin. A cell counts as relaxed if no force is over 0.15 eV/Å. A learned potential proposes how the ions follow a strain or a field, and directions in which it slides are pinned. That can leave one cell's modulus a fifth too high. The moduli are Voigt's averages, an upper bound. Neighbours are counted within 0.4 Å of the sum of their covalent radii but not across four-membered rings, and their means are over the atoms other than hydrogen. The mean bond length averages each kind of bond's median, and leaves out bonds to hydrogen. The formation energy is from the elements' crystals and molecules, whose runs had their own cutoff and k-meshes, with no correction. The electrons' responses are plain r²SCAN's. The spectrum is of independent electrons on a finer mesh, with the empty bands raised by HSE06's shift. The index is at 633 nm, from ε∞ in a finite field, with that spectrum's dispersion. A defect's absorption can pull a cell's index below √ε∞.", "check_against_measurements": {"summary": "Against measurements on deposited films, at their measured densities, this method's mean error, and its root-mean-square error in a change, were: Young's modulus 15% high and 31% (9 cases, and 4 with no value); index 31% high and 76% (10 cases, and 7 with no value); dielectric constant κ 4% low and 23% (13 cases, and 1 with no value). Over amorphous materials of all sorts, they were 1% high and 2% for 50 bond lengths, and 1% high and 13% for 53 coordination numbers. The index did no better than predicting no change. No formation energy or thermal conductivity was compared.", "properties": {"Young's modulus": {"bar": "missed, with an error in a change of 31%, against a bar of 22% and 143% for predicting no change", "least_change_taken_as_resolved": "37%"}, "dielectric constant κ": {"bar": "missed, with an error in a change of 23%, against a bar of 15% and 40% for predicting no change", "least_change_taken_as_resolved": "27%"}, "mean bond length": {"bar": "missed, with an error in a change of 2.7% among films, against a bar of 2% and 22% for predicting no change", "least_change_taken_as_resolved": "4%"}, "mean coordination number": {"bar": "missed, with an error in a change of 13% (15% among films), against a bar of 10% and 69% for predicting no change", "least_change_taken_as_resolved": "17%"}}, "failed": {"refractive index": "an error in a change of 76%, against a bar of 3.5% and 18% for predicting no change"}}, "atoms_in_the_cell": {"C": 40, "Si": 60}, "density_g_per_cm3": 2.569, "youngs_modulus_gpa": 201.713, "mean_coordination": 3.88, "mean_bond_length_angstrom": 2.019, "formation_energy_ev_per_atom": 0.204, "pressure_gpa": -8.677, "bulk_modulus_gpa": 95.732, "shear_modulus_gpa": 87.791, "failures": [], "structure_from_the_learned_potential": {"cubic_cell_side_angstrom": 11.186, "positions_angstrom": {"C": [[4.977, 8.153, 8.638], [1.384, 11.101, 6.128], [1.269, 2.366, 4.216], [9.538, 6.751, 7.821], [3.246, 3.479, 8.178], [9.791, 1.257, 5.512], [8.888, 9.779, 2.631], [10.581, 9.293, 6.229], [3.727, 9.153, 5.977], [2.05, 7.056, 0.216], [7.899, 6.821, 2.1], [8.695, 7.662, 4.63], [2.15, 9.465, 8.63], [4.878, 7.946, 0.784], [4.266, 2.75, 11.117], [4.245, 3.077, 5.227], [1.455, 4.206, 10.342], [11.137, 7.833, 2.175], [1.691, 4.963, 5.969], [1.931, 1.63, 1.652], [4.563, 10.797, 10.234], [10.058, 1.603, 2.352], [1.12, 5.284, 9.026], [3.634, 0.235, 4.037], [0.331, 2.598, 7.384], [10.1, 5.702, 11.033], [7.415, 7.246, 10.142], [10.141, 2.491, 10.229], [4.737, 5.772, 6.61], [10.688, 10.999, 8.73], [2.995, 8.458, 2.99], [4.02, 0.543, 7.315], [10.685, 11.024, 0.448], [0.722, 10.516, 3.281], [7.06, 4.551, 11.059], [4.365, 5.63, 9.976], [2.138, 9.855, 0.575], [11.108, 8.188, 10.178], [1.909, 1.167, 9.789], [5.994, 9.094, 3.761]], "Si": [[4.075, 9.812, 0.646], [0.429, 2.66, 2.315], [3.326, 8.358, 7.689], [0.748, 9.722, 4.988], [0.507, 1.533, 5.768], [8.851, 11.182, 8.352], [6.911, 1.608, 3.171], [2.486, 5.738, 10.253], [7.597, 9.971, 1.251], [3.13, 11.121, 8.958], [7.828, 6.075, 3.977], [7.171, 4.287, 9.208], [10.264, 9.845, 10.211], [7.823, 6.5, 8.397], [5.316, 4.291, 10.902], [2.585, 8.173, 4.802], [1.505, 4.093, 7.613], [4.343, 9.922, 3.043], [5.557, 9.016, 5.636], [2.471, 3.766, 4.66], [0.608, 10.098, 7.55], [4.659, 1.839, 3.786], [5.402, 7.227, 10.237], [7.184, 1.085, 0.909], [3.582, 4.938, 2.847], [0.044, 5.671, 5.361], [9.545, 1.387, 0.498], [4.26, 2.383, 7.047], [0.107, 7.076, 0.563], [7.849, 9.162, 10.199], [5.154, 4.824, 4.912], [8.144, 6.014, 0.298], [1.364, 9.088, 2.238], [7.921, 9.455, 4.247], [2.736, 2.848, 9.915], [3.211, 10.93, 5.859], [9.106, 2.096, 3.894], [9.902, 7.54, 6.158], [2.9, 6.405, 6.304], [5.79, 9.819, 9.115], [5.906, 7.234, 7.175], [1.952, 0.796, 3.336], [9.393, 4.326, 4.765], [6.386, 8.155, 2.028], [9.683, 2.802, 6.738], [9.415, 7.944, 2.778], [4.615, 4.789, 8.285], [8.683, 2.466, 8.86], [1.697, 8.684, 10.358], [5.41, 1.309, 10.504], [10.357, 10.906, 2.319], [6.263, 1.973, 8.28], [10.695, 6.476, 9.261], [10.97, 3.988, 11.175], [9.152, 10.659, 6.013], [3.361, 7.129, 1.654], [0.204, 1.538, 9.03], [1.418, 0.389, 0.303], [3.564, 2.695, 1.726], [5.86, 11.037, 7.138]]}}, "structure_relaxed_by_dft": {"cubic_cell_side_angstrom": 11.186, "positions_angstrom": {"C": [[4.974, 8.132, 8.635], [1.4, 11.09, 6.128], [1.285, 2.356, 4.218], [9.56, 6.728, 7.838], [3.278, 3.468, 8.183], [9.823, 1.234, 5.511], [8.865, 9.841, 2.602], [10.566, 9.282, 6.211], [3.745, 9.134, 5.973], [2.007, 7.073, 0.239], [7.868, 6.83, 2.123], [8.846, 7.427, 4.661], [2.131, 9.454, 8.625], [4.864, 7.948, 0.793], [4.268, 2.722, 11.119], [4.265, 3.057, 5.219], [1.461, 4.201, 10.327], [11.087, 7.859, 2.235], [1.755, 4.937, 5.955], [1.939, 1.626, 1.648], [4.551, 10.781, 10.223], [10.066, 1.623, 2.341], [1.121, 5.285, 9.036], [3.628, 0.235, 4.045], [0.358, 2.599, 7.388], [10.089, 5.71, 11.057], [7.405, 7.216, 10.143], [10.13, 2.51, 10.217], [4.758, 5.77, 6.647], [10.673, 11.012, 8.712], [2.984, 8.468, 2.989], [4.032, 0.535, 7.322], [10.7, 11.054, 0.432], [0.719, 10.526, 3.284], [7.032, 4.536, 11.085], [4.336, 5.624, 10.021], [2.123, 9.86, 0.572], [11.065, 8.201, 10.2], [1.911, 1.167, 9.781], [5.976, 9.198, 3.717]], "Si": [[4.056, 9.813, 0.646], [0.452, 2.664, 2.306], [3.328, 8.36, 7.686], [0.74, 9.721, 4.983], [0.53, 1.525, 5.775], [8.833, 11.125, 8.299], [6.968, 1.375, 3.291], [2.464, 5.75, 10.282], [7.653, 9.907, 1.132], [3.113, 11.112, 8.951], [7.942, 6.016, 3.974], [7.053, 4.292, 9.215], [10.285, 9.887, 10.203], [7.843, 6.49, 8.401], [5.255, 4.315, 11.05], [2.587, 8.164, 4.797], [1.532, 4.094, 7.622], [4.293, 9.933, 3.032], [5.578, 9.004, 5.593], [2.516, 3.742, 4.648], [0.601, 10.095, 7.539], [4.672, 1.822, 3.787], [5.38, 7.218, 10.258], [7.201, 0.998, 0.904], [3.611, 4.95, 2.802], [0.115, 5.692, 5.366], [9.544, 1.405, 0.499], [4.258, 2.378, 7.022], [0.049, 7.108, 0.607], [7.838, 9.122, 10.109], [5.218, 4.806, 4.94], [8.145, 6.019, 0.324], [1.344, 9.093, 2.237], [7.6, 10.336, 3.942], [2.747, 2.844, 9.912], [3.226, 10.912, 5.859], [9.162, 2.121, 3.908], [9.911, 7.506, 6.163], [2.94, 6.395, 6.301], [5.759, 9.8, 9.1], [5.929, 7.237, 7.169], [1.952, 0.791, 3.332], [9.434, 4.297, 4.78], [6.406, 8.158, 2.03], [9.707, 2.784, 6.74], [9.344, 8.006, 2.94], [4.628, 4.788, 8.33], [8.694, 2.443, 8.866], [1.669, 8.685, 10.368], [5.409, 1.285, 10.523], [10.368, 10.925, 2.304], [6.206, 1.919, 8.288], [10.7, 6.46, 9.294], [10.983, 4.013, 0.001], [9.141, 10.648, 5.917], [3.344, 7.133, 1.661], [0.216, 1.545, 9.02], [1.425, 0.396, 0.295], [3.578, 2.686, 1.732], [5.869, 11.005, 7.121]]}}, "run_times": ["melt and quenches on learned NEPs in LAMMPS, and an anneal on PET-MAD-S 1.6, 6 runs (100 atoms): 2,850 to 3,873 s each on 4 vCPUs (AMD EPYC, Intel Xeon).", "r²SCAN+rVV10 relaxation in VASP, 6 runs (100 atoms): 194 to 805 s each on 16 vCPUs (AMD EPYC, Intel Xeon).", "r²SCAN response to a field in VASP, 3 runs (100 atoms): 618 to 1,530 s each on 16 vCPUs (AMD EPYC, Intel Xeon).", "r²SCAN+rVV10 force constants in VASP, 3 runs (100 atoms): 358 to 576 s each on 16 vCPUs (AMD EPYC, Intel Xeon).", "r²SCAN+rVV10 elastic constants in VASP, 6 runs (100 atoms): 409 to 1,046 s each on 16 vCPUs (AMD EPYC, Intel Xeon).", "HSE06 levels in VASP, 4 runs (100 atoms): 73 to 770 s each on 16 vCPUs (AMD EPYC, Intel Xeon).", "r²SCAN optical spectrum in VASP, 4 runs (100 atoms): 283 to 611 s each on 16 vCPUs (AMD EPYC, Intel Xeon).", "r²SCAN response to a field in VASP, with no result: 75 s on 16 vCPUs (AMD EPYC)."]}